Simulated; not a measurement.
{"formula": "Na6TlBr8", "space_group": "Fm-3m", "property": "band gap", "method": {"name": "HSE06, without phonons or spin–orbit coupling", "program": "dft", "known_error": "We have no test on such magnets, and in our tests on 44 magnetic insulators of 3d metals HSE06 missed the measured gap by 0.7 eV on average."}, "notes": ["Whether the gap is direct is judged in the zone of the magnetic cell, which is twice as large as the crystal's primitive cell and folds its bands.", "Spin–orbit coupling, which is left out, may narrow or close this gap.", "In our tests on 202 insulators with thallium, it took 0.15 eV off the gap in the median, and up to 1.0.", "HSE06 with spin–orbit coupling isn't set up here for magnets.", "The remaining notes are on the crystal's structure and ground state.", "Without a U, r²SCAN+rVV10 can turn an insulating oxide or halide with moments into a metal.", "r²SCAN+rVV10 can give a metal moments that are too large, or that the real one lacks, and can choose the wrong order."], "caution": "The crystal's structure or ground state is in some doubt; see the notes after the results.", "structure": {"cell": {"a": 11.81}, "sites": [["Na", "24d", 0, 0.25, 0.25], ["Tl", "4a", 0, 0, 0], ["Br", "8c", 0.25, 0.25, 0.25], ["Br", "24e", 0.2522, 0, 0]], "relaxed_in": "r²SCAN+rVV10", "starting_structure": "a calculated one from the Alexandria database"}, "values": {"band_gap_eV": 0.45, "gap_type": "indirect", "least_direct_gap_eV": 0.82, "band_gap_with_spin_orbit_eV": null, "sizes_of_the_largest_moments_within_atomic_spheres_μB": {"Tl": 0.27}}, "ground_state": {"method": "r²SCAN+rVV10", "program": "dft", "energy_above_hull_meV_per_atom": 32, "band_gap_eV": 0.0, "band_gap_with_spin_orbit_eV": 0.0, "magnetic_order": "antiferromagnetic"}, "notes_on_the_results": {"notes": ["The remaining notes are on the crystal's structure and ground state.", "By the formula's charges, its Tl has a partly filled s shell, so in the real crystal those ions may split into two valences, and have no moments. In our tests the lowest forms of BaBiO₃, SrBiO₃ and BiO₂ had two Bi sites and no moments."]}, "run_times": {"this_property": ["HSE06 single point with band energies, 2 runs (30 atoms, 3×3×3 k-mesh, bands at 5 k-points, spin-polarised): 92 s to 1.7 min each on 32 vCPUs (Intel Xeon)."]}}